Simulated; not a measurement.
{"formula": "Zr4Ti2Sn3C3", "space_group": "C2/c", "property": "relaxed structure and formation energy", "method": {"name": "r²SCAN", "program": "dft", "known_error": "On alloys and other crystals with few anions or none in our tests, it missed measured formation enthalpies by 0.05 eV per atom and volumes by 1.5% on average. Its competing phases and elements may have used any of our builds. Put on one zero, their energies agreed within 0.13 meV per atom in nine of ten, but about one magnetic run in fifty ended in another state."}, "notes": ["A learned potential took the relaxation's first steps, and DFT finished it. No distortion of lower symmetry was looked for, except any that an order of spins or orbitals brings, so the crystal may be unstable against one.", "The values with spin–orbit coupling rest on a further run, with no atom moved. All the others leave it out.", "The hull is built from a list of measured and predicted phases of these elements, in the same method. Most of those were relaxed by a learned potential and then loosely by DFT, which in a few left the potential's cell as it was.", "In our tests the cohesive energies of 22 transition metals missed by 0.4 eV per atom on average, and a compound carries its elements' errors in proportion.", "The states at the Fermi level are averaged over about 0.1 eV.", "A label such as Zr1 counts that element's sites, in the structure's order.", "Our list of phases has no other structure of this formula, so none was compared.", "r²SCAN puts grey tin, the reference for Sn, about 0.1 eV per atom too far below white tin, the metal (against the real difference in Mehl et al., arXiv:2010.07168). So a metal's formation energy can be about 0.1 eV too high for each Sn atom, as our fit to measured intermetallics also finds, with a wide scatter. That changes its energy above the hull only where elemental Sn is a competing phase."], "structure": {"cell": {"a": 9.951, "b": 5.743, "c": 14.688, "beta": 103.01}, "sites": [["Zr", "8f", 0.1124, 0.0821, 0.0867], ["Zr", "8f", 0.2205, 0.0836, 0.4132], ["Ti", "8f", 0.0579, 0.4165, 0.9224], ["Sn", "4e", 0, 0.895, 0.25], ["Sn", "8f", 0.1558, 0.4278, 0.2496], ["C", "4c", 0.25, 0.25, 0], ["C", "8f", 0.0805, 0.2586, 0.5]], "relaxed_in": "r²SCAN", "before_relaxation": {"source": "a calculated one from the Open Quantum Materials Database", "space_group": "C2/c", "cell": {"a": 9.96, "b": 5.747, "c": 14.78, "beta": 103}, "sites": [["Zr", "8f", 0.1125, 0.0822, 0.0867], ["Zr", "8f", 0.2204, 0.0837, 0.4133], ["Ti", "8f", 0.0577, 0.4164, 0.9223], ["Sn", "4e", 0, 0.8971, 0.25], ["Sn", "8f", 0.157, 0.4261, 0.2495], ["C", "4c", 0.25, 0.25, 0], ["C", "8f", 0.0804, 0.2588, 0.5]]}}, "values": {"formation_energy_eV_per_atom": -0.829, "energy_above_hull_meV_per_atom": 24, "cohesive_energy_eV_per_atom": 6.23, "band_gap_eV": 0.0, "states_at_fermi_level_per_eV_per_atom": 0.39, "unenhanced_sommerfeld_coefficient_mJ_per_K2_per_mol_of_atoms": 0.92, "density_g_per_cm3": 6.93, "volume_Å3_per_atom": 17.04, "magnetic_order": "none", "formation_energy_with_spin_orbit_eV_per_atom": -0.83, "band_gap_with_spin_orbit_eV": 0.0, "states_at_fermi_level_with_spin_orbit_per_eV_per_atom": 0.39, "dimensions_of_bonding": 3, "is_polar": false, "nearest_neighbours_Å": {"Ti–C": 2.17, "Zr–C": 2.28, "Ti–Sn": 3.05}, "neighbours": {"Zr1 and Zr2": "3 C at 2.28 to 2.32 Å, 4 Ti at 3.04 to 3.33 Å, 3 Sn at 3.06 to 3.07 Å and 5 Zr at 3.13 to 3.33 Å", "Ti": "3 C (2 at 2.17 and 1 at 2.21 Å), 1 Ti at 2.94 Å, 8 Zr (2 at 3.04, 4 at 3.31 and 2 at 3.33 Å) and 3 Sn at 3.05 Å", "Sn1 and Sn2": "2 Ti at 3.05 Å, 4 Zr at 3.06 to 3.07 Å and 6 Sn at 3.10 to 3.43 Å [anticuboctahedron]", "C1": "2 Ti at 2.21 Å and 4 Zr at 2.28 Å [CTi₂Zr₄ octahedron, angles 85 to 95°]", "C2": "2 Ti at 2.17 Å and 4 Zr (2 at 2.29 and 2 at 2.32 Å) [CTi₂Zr₄ octahedron, angles 85 to 97°]"}, "lowest_mixture_of_other_formulas": [{"formula": "Zr2SnC", "space_group": "P6_3/mmc", "share_of_atoms": 0.667, "formation_energy_eV_per_atom": -0.879, "structure_is_from": "the Materials Project"}, {"formula": "Ti2SnC", "space_group": "P6_3/mmc", "share_of_atoms": 0.333, "formation_energy_eV_per_atom": -0.8, "structure_is_from": "the Materials Project"}], "energy_above_that_mixture_meV_per_atom": 24}, "notes_on_the_results": {"notes": ["Through its 3 C, each Zr shares edges with 2 Zr and 1 Ti, and corners with 5 Zr (Zr–C–Zr 92 to 180°) and 4 Ti. Through its 3 C, Ti shares edges with 2 Zr and 1 Ti, and corners with 8 Zr and 1 Ti (Ti–C–Ti 180°). That count leaves out Sn.", "The formation energy is relative to ω-Zr (lower in r²SCAN than its usual form), ω-Ti (lower in r²SCAN than its usual form), grey Sn and graphite.", "No lower state came from starting with parallel or opposed spins."]}, "run_times": {"relaxation_and_ground_state": ["The learned potential PET-MAD, first guess at the structure, which DFT may not use (24 atoms): 14 s on 4 vCPUs (AMD EPYC).", "r²SCAN single point, 12 runs: from 7 s (24 atoms, 100 k-points, light settings) to 48 s (48 atoms, 50 k-points, spin-polarised, light settings) on 16 vCPUs, summing to 4.8 min.", "r²SCAN relaxation (24 atoms, 98 k-points, 5 steps): 21 s on 16 vCPUs (AMD EPYC).", "r²SCAN single point with band energies (24 atoms, 120 k-points, bands at 164 k-points): 36 s on 16 vCPUs (AMD EPYC).", "r²SCAN single point with density of states (24 atoms, 50 k-points, 400-point k-mesh for the density of states): 21 s on 16 vCPUs (AMD EPYC).", "r²SCAN+SOC single point with density of states (24 atoms, 50 k-points, 400-point k-mesh for the density of states): 55 s on 16 vCPUs (AMD EPYC).", "Together these used 1.9 vCPU-hours."]}}